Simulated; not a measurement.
{"formula": "Ti5Rh4Cu", "space_group": "P4/mmm", "property": "plasma frequency and Fermi velocity", "method": {"name": "r²SCAN", "program": "The DFT code and BoltzTraP2 26.3.1", "known_error": "In our tests on 28 metals, its plasma frequencies missed the measured ones by 13% in the median and were mostly too high, most of all in the magnets Fe and FeSn, at 1.7 and 2.6 times the measured."}, "notes": ["BoltzTraP2 interpolated the bands from 891 irreducible k-points. The sums over the Fermi surface are at 300 K, without spin–orbit coupling. The plasma frequency is Drude's, unscreened. All electrons are taken to have one mean free path λ, which isn't calculated. Correlations that make electrons heavier are left out.", "These are the figures of the magnetic order that is given, and can change much with that order."], "caution": "The crystal's structure or ground state is in some doubt; see the notes after the results.", "values": {"plasma_frequency_eV": 4.24, "rms_fermi_velocity_1e5_m_per_s": 3.17, "resistivity_times_mean_free_path_1e-16_ohm_m2": 9.22, "lowest_plasma_frequency_eV": 1.97, "highest_plasma_frequency_eV": 5.0, "resistivity_times_mean_free_path_along_best_axis_1e-16_ohm_m2": 6.67, "resistivity_times_mean_free_path_along_worst_axis_1e-16_ohm_m2": 39.3}, "structure": {"cell": {"a": 3.081, "c": 15.452}, "sites": [["Ti", "1a", 0, 0, 0], ["Ti", "2g", 0, 0, 0.2004], ["Ti", "2g", 0, 0, 0.4018], ["Rh", "2h", 0.5, 0.5, 0.099], ["Rh", "2h", 0.5, 0.5, 0.2976], ["Cu", "1d", 0.5, 0.5, 0.5]], "relaxed_in": "r²SCAN", "starting_structure": "a calculated one from the Alexandria database"}, "ground_state": {"method": "r²SCAN", "program": "dft", "energy_above_hull_meV_per_atom": 50, "magnetic_order": "antiferromagnetic"}, "notes_on_the_results": {"notes": ["The plasma frequency is 5.00 eV in the ab plane and 1.97 along c, with a root mean square of 4.24. On their own k-mesh, these sums have 1.01 states per eV and atom at the Fermi level.", "The resistivity times λ is 6.67 × 10⁻¹⁶ Ω m² in the ab plane and 39.3 along c, with a harmonic mean of 9.22.", "The remaining notes are on the crystal's structure and ground state.", "DFT often gives a metal weak moments that the real one lacks, so this one's may not be real."]}, "run_times": {"this_property": ["r²SCAN single point with band energies, 8 runs (10 atoms, 576 k-points, spin-polarised): from 26 s (bands at 63 k-points) to 57 s (bands at 446 k-points) on 16 vCPUs (AMD EPYC), summing to 5.9 min.", "BoltzTraP2, band interpolation and Boltzmann transport, 4 runs (10 atoms): from 5 s (20 bands, 63 irreducible k-points) to 10 s (22 bands, 891 irreducible k-points) on 4 vCPUs (AMD EPYC), summing to 26 s.", "Together these used 96 vCPU-minutes."]}}